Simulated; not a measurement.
{"formula": "HgGa4As4Se", "space_group": "R3m", "property": "point defect", "of": {"defect": "Hg vacancy"}, "method": {"name": "HSE06 supercell at one k-point, with the atoms held where r²SCAN+rVV10 left them after a search in PBEsol, and corrected for its size", "program": "VASP 6.6.1, with our DFT code for the band gap and the permittivities, and pydefect 0.10.1 for the correction"}, "notes": ["Charges from +2 to −2 were calculated, in a supercell of 70 atoms whose images lie 10.7 Å apart. There, at one mean-value k-point, away from Γ, VASP relaxed 18 defect structures with PBEsol, and then, with r²SCAN+rVV10, the best at each charge that the defect held. A relaxation stops, often at its first step in the second functional, once it is predicted to gain under 4 meV more in the first or 8 meV in the second, and that gain is counted. One that runs out of steps may have up to 50 meV left. The size correction (after Kumagai and Oba) uses a static permittivity of 14.7 to 15.8 by axis.", "At a charge of 0 or above, the vacancy's holes can bond the anions around it in many ways. So further starting structures brought those anions together, or moved one towards the empty site. The most promising new structures, if any, were also relaxed in r²SCAN+rVV10, and count where it finds them clearly lower. A still lower one isn't ruled out.", "A shallow level's depth isn't the hybrid's own, since the model takes its mass and permittivity from the study in r²SCAN.", "The remaining notes are on the crystal's structure and ground state.", "Without spin–orbit coupling, a narrow gap in r²SCAN+rVV10 of a compound of Sb, Te, Hg or Tl can be too wide as well as too narrow.", "With spin–orbit coupling a gap in r²SCAN+rVV10 is usually too narrow, so it needn't be nearer the real one than the gap without."], "caution": "Some of these results are doubtful; see the notes after them.", "structure": {"cell": {"a": 4.026, "c": 50.365}, "sites": [["Hg", "3a", 0, 0, 0], ["Ga", "3a", 0, 0, 0.1949], ["Ga", "3a", 0, 0, 0.3992], ["Ga", "3a", 0, 0, 0.5925], ["Ga", "3a", 0, 0, 0.7971], ["As", "3a", 0, 0, 0.0503], ["As", "3a", 0, 0, 0.2436], ["As", "3a", 0, 0, 0.4479], ["As", "3a", 0, 0, 0.8457], ["Se", "3a", 0, 0, 0.6402]], "relaxed_in": "r²SCAN+rVV10", "starting_structure": "a calculated one, made by putting other elements into a structure from the Materials Project or the Crystallography Open Database and relaxing it with the learned potential PET-OMat"}, "values": {"host_band_gap_eV": 0.98, "stable_charges": [0, -1, -2], "transition_levels": [{"charges": "0/-1", "above_valence_band_eV": 0.02, "below_conduction_band_eV": 0.96, "kind": "shallow acceptor"}, {"charges": "-1/-2", "above_valence_band_eV": 0.1, "below_conduction_band_eV": 0.89, "kind": "shallow acceptor"}]}, "ground_state": {"method": "r²SCAN+rVV10", "program": "our DFT code", "energy_above_hull_meV_per_atom": 17, "magnetic_order": "none"}, "notes_on_the_results": {"notes": ["VASP then ran HSE06 on three of the defect's structures and on the perfect cell, with the atoms held. Those are the states that were stable in r²SCAN or might become so, and the hybrid hasn't tested any other charge. The valence-band top is the perfect cell's highest level, moved by r²SCAN's step from its k-point to the true top, and the gap of 1.0 eV is HSE06's by our DFT code. These values leave out spin–orbit coupling, which narrows the ground state's gap by 0.11 eV.", "As the Fermi level rises through the gap, the defect's charge goes from 0 to −1, then −2. (0/−1) is shallow: no deeper state of its hole was found, and a hydrogen-like model with a calculated band mass of 0.42 free-electron masses binds it by roughly 0.024 eV. (−1/−2) is shallow: no deeper state of its hole was found, and a hydrogen-like model with a calculated band mass of 0.42 free-electron masses binds it by roughly 0.095 eV. No positive state was found to be stable in the gap.", "Counting from the valence-band top, the study from r²SCAN+rVV10's energies, in the same gap, has (0/−1) shallow, about 0.024 eV from the valence-band top by a hydrogen-like model; (−1/−2) shallow, about 0.095 eV from the valence-band top by a hydrogen-like model.", "At a charge of −2, its nearest As (at first 2.53 Å away) moves about 0.35 Å inwards, and its 3 nearest Se (at first 2.68 Å away) move about 0.35 Å inwards.", "In HSE06 some of the charge is in a band at a charge of −1, so that state is left out.", "These further numbers aren't settled. A state at a charge of −1 isn't counted, since some of the charge is in a band. If it is counted, then by HSE06's own states, at 0, −1 and −2, (−1/−2) lies 0.29 eV above the valence-band top. The energy of so spread a hole depends on the cell. At its one k-point, the perfect crystal's highest filled level lies 0.18 eV below the valence-band top, and the hole gains up to 0.08 eV by exchange with itself."], "on_the_method": {"known_error": "This sort of defect wasn't checked systematically, but donors' levels deeper than 0.1 eV were 0.3 eV from measured ones on average, and anion vacancies' 0.5 eV."}}, "run_times": {"this_property": ["Our DFT code, r²SCAN single point, 2 runs (10 atoms): 11 s (49 k-points) and 15 s (196 k-points) on 4 vCPUs (AMD EPYC).", "Our DFT code, r²SCAN single point with band energies (10 atoms, 121 k-points, bands at 88 k-points): 20 s on 16 vCPUs (AMD EPYC).", "Our DFT code, r²SCAN single point with band energies (10 atoms, 121 k-points, bands at 3 k-points): 15 s on 4 vCPUs (AMD EPYC).", "Our DFT code, HSE06 single point (10 atoms, 100 k-points): 1.9 min on 16 vCPUs (AMD EPYC).", "Our DFT code, r²SCAN single point with band energies (10 atoms, 100 k-points, bands at 4 k-points): 12 s on 4 vCPUs (AMD EPYC).", "Our DFT code, r²SCAN DFPT Γ-point phonons, permittivity and Born charges with their ground state (10 atoms, 196 k-points, further k-points of its own for the field's response): 3.1 min on 16 vCPUs (AMD EPYC).", "pydefect, finite-size charge corrections, 17 runs: 2 to 3 s each on 4 vCPUs (AMD EPYC), summing to 39 s.", "Its runs, timed or not, include those on the perfect crystal, and the semilocal search for the defect's structures."]}}